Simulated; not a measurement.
{"formula": "Lu2Au2In", "space_group": "P4/mbm", "property": "relaxed structure and formation energy", "method": {"name": "r²SCAN", "program": "our DFT code", "known_error": "On alloys and other crystals with few anions or none in our tests, it missed measured formation enthalpies by 0.05 eV per atom and volumes by 1.5% on average. Its competing phases and elements may have used one too. Put on one zero, their energies agreed within 0.13 meV per atom in nine of ten, but about one magnetic run in fifty ended in another state."}, "notes": ["A learned potential took the relaxation's first steps, and DFT finished it. No distortion of lower symmetry was looked for, except any that an order of spins or orbitals brings, so the crystal may be unstable against one.", "The values with spin–orbit coupling rest on a further run, with no atom moved. All the others leave it out. In our tests on six compounds, our DFT code and VASP differed by 0.01 eV per atom on average in the coupling's effect on the formation energy.", "The hull is built from a list of measured and predicted phases of these elements, in the same method. Most of those were relaxed by a learned potential and then loosely by DFT, which in a few left the potential's cell as it was.", "In our tests the cohesive energies of 22 transition metals missed by 0.4 eV per atom on average, and a compound carries its elements' errors in proportion.", "The states at the Fermi level are averaged over about 0.1 eV.", "The formation energy is relative to hcp Lu (ferromagnetic in r²SCAN, unlike the real metal; the moments lower it by about 25 meV per atom), fcc Au and tetragonal In.", "The relaxed crystal is itself among the listed phases, one from the Materials Project."], "values": {"formation_energy_eV_per_atom": -0.866, "energy_above_hull_meV_per_atom": 0, "cohesive_energy_eV_per_atom": 4.45, "band_gap_eV": 0.0, "states_at_fermi_level_per_eV_per_atom": 0.47, "unenhanced_sommerfeld_coefficient_mJ_per_K2_per_mol_of_atoms": 1.11, "density_g_per_cm3": 12.9, "volume_Å3_per_atom": 22.11, "magnetic_order": "none", "formation_energy_with_spin_orbit_eV_per_atom": -0.893, "band_gap_with_spin_orbit_eV": 0.0, "states_at_fermi_level_with_spin_orbit_per_eV_per_atom": 0.48, "dimensions_of_bonding": 3, "is_polar": false, "nearest_neighbours_Å": {"Au–Au": 2.88, "Lu–Au": 2.88, "Au–In": 3.07}, "neighbours": {"Lu": "6 Au (2 at 2.88 and 4 at 2.96 Å), 4 In at 3.43 Å and 3 Lu (2 at 3.62 and 1 at 3.69 Å)", "Au": "1 Au at 2.88 Å, 6 Lu (2 at 2.88 and 4 at 2.96 Å) and 2 In at 3.07 Å", "In": "4 Au at 3.07 Å, 8 Lu at 3.43 Å and 2 In at 3.62 Å"}, "lowest_mixture_of_other_formulas": [{"formula": "LuAuIn", "space_group": "P-62m", "share_of_atoms": 0.6, "formation_energy_eV_per_atom": -0.797, "structure_is_from": "the Materials Project"}, {"formula": "LuAu", "space_group": "Cmcm", "share_of_atoms": 0.4, "formation_energy_eV_per_atom": -0.934, "structure_is_by_analogy": true}], "energy_above_that_mixture_meV_per_atom": -14}, "structure": {"cell": {"a": 7.817, "c": 3.618}, "sites": [["Lu", "4g", 0.167, 0.667, 0], ["Au", "4h", 0.3699, 0.8699, 0.5], ["In", "2b", 0, 0, 0.5]], "relaxed_in": "r²SCAN", "before_relaxation": {"source": "a calculated one from the Materials Project", "space_group": "P4/mbm", "cell": {"a": 7.789, "c": 3.622}, "sites": [["Lu", "4g", 0.1687, 0.6687, 0], ["Au", "4h", 0.3707, 0.8707, 0.5], ["In", "2b", 0, 0, 0.5]]}}, "notes_on_the_results": {"notes": ["The LuAu in the mixture lies 17 meV per atom below a measured form, which is in space group Pm-3m (COD 1510226).", "Another structure of this formula, one from the Materials Project in space group P4_2/mnm, lies 1 meV per atom above the crystal, which counts as a tie, and has nearly the same volume.", "No lower state came from starting with parallel or opposed spins."]}, "run_times": {"relaxation_and_ground_state": ["Our DFT code, r²SCAN single point, 9 runs (10 atoms): from 12 s (160 k-points, light settings) to 33 s (160 k-points, spin-polarised, light settings) on 4 vCPUs (AMD EPYC), summing to 3.0 min.", "Our DFT code, r²SCAN single point, 3 runs (20 atoms, 96 k-points, spin-polarised, light settings): 19 to 23 s each on 16 vCPUs (AMD EPYC), summing to 64 s.", "Our DFT code, r²SCAN relaxation (10 atoms, 180 k-points, 4 steps): 10 s on 16 vCPUs (AMD EPYC).", "Our DFT code, r²SCAN single point with band energies (10 atoms, 192 k-points, bands at 119 k-points): 20 s on 16 vCPUs (AMD EPYC).", "Our DFT code, r²SCAN single point with density of states (10 atoms, 108 k-points, 864-point k-mesh for the density of states): 22 s on 4 vCPUs (AMD EPYC).", "Our DFT code, r²SCAN+SOC single point with density of states (10 atoms, 108 k-points, 864-point k-mesh for the density of states): 37 s on 16 vCPUs (AMD EPYC).", "Together these used 48 vCPU-minutes."]}}